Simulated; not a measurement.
{"formula": "Ba2ScPd4Sn3", "space_group": "P-4m2", "property": "Mössbauer parameters", "of": {"nucleus": "119Sn"}, "method": {"name": "r²SCAN", "program": "dft", "known_error": "In our tests its isomer shifts missed 27 measured ones by 0.12 mm/s on average, and its splittings were typically a quarter off, and too large for tin(II)."}, "notes": ["The parameters are for atoms at rest. Velocities are for the γ ray of 23.87 keV. The splitting has the sign of eQVzz, for the excited level's tabulated quadrupole moment Q of −132 mb (Stone, IAEA, INDC(NDS)-0833, 2021). A site's number counts its element's sites in the structure's order.", "The isomer shift is against CaSnO₃ or SnO₂, from the density at the nucleus by a straight line that is fitted to the measured shifts of 27 sites. How well it ranks similar crystals hasn't been tested.", "Spin–orbit coupling is left out, which can move the gradients at and beside Sn. In our tests it moved some heavy elements' by next to nothing, and Bi's in Bi₂Se₃ by over half."], "structure": {"cell": {"a": 4.661, "c": 11.213}, "sites": [["Ba", "2g", 0, 0.5, 0.2592], ["Sc", "1a", 0, 0, 0], ["Pd", "1c", 0.5, 0.5, 0.5], ["Pd", "1d", 0, 0, 0.5], ["Pd", "2g", 0, 0.5, 0.8661], ["Sn", "1b", 0.5, 0.5, 0], ["Sn", "2g", 0, 0.5, 0.6197]], "relaxed_in": "r²SCAN", "starting_structure": "a calculated one from the Alexandria database"}, "values": {"sites": {"Sn1": {"isomer_shift_mm_per_s": 1.68, "quadrupole_splitting_mm_per_s": -0.13, "Vzz_1e21_V_per_m2": 1.56, "asymmetry": 0, "Vzz_axis": "along c"}, "Sn2": {"isomer_shift_mm_per_s": 1.89, "quadrupole_splitting_mm_per_s": 0.08, "Vzz_1e21_V_per_m2": -0.85, "asymmetry": 0.78, "Vzz_axis": "along c (towards a neighbouring Pd)"}}, "mean_isomer_shift_mm_per_s": 1.82}, "ground_state": {"method": "r²SCAN", "program": "dft", "energy_above_hull_meV_per_atom": 84, "magnetic_order": "none"}, "notes_on_the_results": {"notes": ["By Löwdin's projections, Sn1's valence shell holds 1.39 s and 3.12 p electrons, of which the p orbital along the axis of Vzz holds 1.00 electrons, and the two across it 1.06 each on average; Sn2's valence shell holds 1.39 s and 2.77 p electrons, of which the p orbital along the axis of Vzz holds 0.94 electrons, and the two across it 0.92 each on average. These counts move charge from anions to cations, so they compare only between sites with like neighbours, and to about 0.03 electron. In our tests an imbalance of under 0.2 electron followed the gradient poorly. In a few test crystals an s electron was worth about +3.6 mm/s of shift, and a p electron −0.4."]}, "run_times": {"this_property": ["r²SCAN single point with electric field gradients, 2 runs (10 atoms): 22 s (768 k-points) and 28 s (1,620 k-points) on 16 vCPUs.", "r²SCAN single point (10 atoms, 384 k-points): 48 s on 4 vCPUs (AMD EPYC).", "Together these used 17 vCPU-minutes."]}}